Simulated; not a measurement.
{"formula": "VO2", "space_group": "P1", "property": "infrared spectrum", "method": {"name": "r²SCAN+U (U = 1 eV on V), from the harmonic vibrations at Γ and the Born charges, with those charges from Berry phases, and with the electronic permittivity in HSE06", "program": "dft", "known_error": "In our tests of r²SCAN on 200 measured infrared and Raman lines of 41 crystals, half of the frequencies were within 1.6% and nine in ten within 7%, soft ones worst, but no intensity was compared with a measurement; none of those tests was on a magnet."}, "notes": ["In our tests HSE06's electronic permittivity was 5% below the measured one in MnO, and 7 to 25% below PBEsol+U's in four oxides.", "By symmetry, the optical modes are 60A, seen in both Raman and infrared spectra.", "Only a few kinds of bond are examined in naming a mode's motion, so it may also stretch others.", "The lines are at their harmonic, transverse frequencies. Stability away from Γ wasn't calculated. Intensities are areas, averaged over directions and for a mole of the formula as it's written. A relative one has the largest as 100. Only the main shares of the kinetic energy are given.", "The remaining notes are on the crystal's structure and ground state.", "r²SCAN+U can choose the wrong magnetic order, or give one to a crystal that really has none.", "A U can give moments to a compound with one d electron that really has none, as it does the metal SrVO₃, and VO₂, whose ions really pair.", "With a U, an order of the d orbitals can distort a crystal far more than it really does."], "caution": "Some of these results are doubtful; see the notes after them.", "structure": {"cell": {"a": 4.527, "b": 7.328, "c": 7.349, "alpha": 60.96, "beta": 89.51, "gamma": 89.96}, "sites": [["V", "1a", 0, 0, 0], ["V", "1a", 0.0004, 0.6836, 0.8184], ["V", "1a", 0.4875, 0.601, 0.2102], ["V", "1a", 0.4916, 0.391, 0.688], ["V", "1a", 0.5051, 0.8527, 0.4249], ["V", "1a", 0.5069, 0.2873, 0.1165], ["V", "1a", 0.9883, 0.1641, 0.5202], ["O", "1a", 0.2331, 0.8999, 0.5714], ["O", "1a", 0.2362, 0.1947, 0.732], ["O", "1a", 0.2385, 0.7512, 0.0238], ["O", "1a", 0.2531, 0.0412, 0.1554], ["O", "1a", 0.2626, 0.4765, 0.8712], ["O", "1a", 0.2699, 0.3287, 0.296], ["O", "1a", 0.3213, 0.6066, 0.444], ["O", "1a", 0.7294, 0.2265, 0.9277], ["O", "1a", 0.7292, 0.813, 0.2033], ["O", "1a", 0.7349, 0.6551, 0.6425], ["O", "1a", 0.7393, 0.0944, 0.3472], ["O", "1a", 0.749, 0.5218, 0.0557], ["O", "1a", 0.7506, 0.363, 0.4919], ["O", "1a", 0.8374, 0.9432, 0.7805]], "relaxed_in": "r²SCAN+U (U = 1 eV on V)", "starting_structure": "a calculated one from the Open Quantum Materials Database"}, "values": {"infrared_active_lines": 60, "strongest_line_cm-1": 321, "its_intensity_km_per_mol": 308, "total_intensity_km_per_mol": 5357, "highest_polar_longitudinal_frequency_cm-1": 859, "lines": [{"frequency_cm-1": 152, "symmetry": "A", "relative_intensity": 9, "raman_active": true, "kinetic_energy": "V 82%, O 18%"}, {"frequency_cm-1": 166, "symmetry": "A", "relative_intensity": 17, "raman_active": true, "kinetic_energy": "V 72%, O 28%"}, {"frequency_cm-1": 170, "symmetry": "A", "relative_intensity": 9, "raman_active": true, "kinetic_energy": "V 89%"}, {"frequency_cm-1": 185, "symmetry": "A", "relative_intensity": 23, "raman_active": true, "kinetic_energy": "V 59%, O 41%"}, {"frequency_cm-1": 189, "symmetry": "A", "relative_intensity": 14, "raman_active": true, "kinetic_energy": "V 69%, O 31%"}, {"frequency_cm-1": 196, "symmetry": "A", "relative_intensity": 31, "raman_active": true, "kinetic_energy": "V 57%, O 43%"}, {"frequency_cm-1": 208, "symmetry": "A", "relative_intensity": 32, "raman_active": true, "kinetic_energy": "V 54%, O 46%"}, {"frequency_cm-1": 217, "symmetry": "A", "relative_intensity": 5, "raman_active": true, "kinetic_energy": "V 67%, O 33%"}, {"frequency_cm-1": 219, "symmetry": "A", "relative_intensity": 39, "raman_active": true, "kinetic_energy": "V 77%, O 23%"}, {"frequency_cm-1": 228, "symmetry": "A", "relative_intensity": 14, "raman_active": true, "kinetic_energy": "V 60%, O 40%"}, {"frequency_cm-1": 235, "symmetry": "A", "relative_intensity": 21, "raman_active": true, "kinetic_energy": "V 69%, O 31%"}, {"frequency_cm-1": 248, "symmetry": "A", "relative_intensity": 23, "raman_active": true, "kinetic_energy": "O 59%, V 41%"}, {"frequency_cm-1": 259, "symmetry": "A", "relative_intensity": 23, "raman_active": true, "kinetic_energy": "V 57%, O 43%"}, {"frequency_cm-1": 263, "symmetry": "A", "relative_intensity": 12, "raman_active": true, "kinetic_energy": "V 57%, O 43%"}, {"frequency_cm-1": 282, "symmetry": "A", "relative_intensity": 65, "raman_active": true, "kinetic_energy": "O 64%, V 36%"}, {"frequency_cm-1": 285, "symmetry": "A", "relative_intensity": 37, "raman_active": true, "kinetic_energy": "O 69%, V 31%"}, {"frequency_cm-1": 290, "symmetry": "A", "relative_intensity": 87, "raman_active": true, "kinetic_energy": "O 67%, V 33%"}, {"frequency_cm-1": 304, "symmetry": "A", "relative_intensity": 53, "raman_active": true, "kinetic_energy": "O 72%, V 28%"}, {"frequency_cm-1": 312, "symmetry": "A", "relative_intensity": 28, "raman_active": true, "kinetic_energy": "O 60%, V 40%"}, {"frequency_cm-1": 319, "symmetry": "A", "relative_intensity": 55, "raman_active": true, "kinetic_energy": "O 71%, V 29%"}, {"frequency_cm-1": 321, "symmetry": "A", "relative_intensity": 100, "raman_active": true, "kinetic_energy": "O 69%, V 31%"}, {"frequency_cm-1": 327, "symmetry": "A", "relative_intensity": 14, "raman_active": true, "kinetic_energy": "O 61%, V 39%"}, {"frequency_cm-1": 332, "symmetry": "A", "relative_intensity": 12, "raman_active": true, "kinetic_energy": "O 79%, V 21%"}, {"frequency_cm-1": 346, "symmetry": "A", "relative_intensity": 34, "raman_active": true, "kinetic_energy": "O 60%, V 40%"}, {"frequency_cm-1": 351, "symmetry": "A", "relative_intensity": 39, "raman_active": true, "kinetic_energy": "O 60%, V 40%"}, {"frequency_cm-1": 352, "symmetry": "A", "relative_intensity": 22, "raman_active": true, "kinetic_energy": "O 86%"}, {"frequency_cm-1": 357, "symmetry": "A", "relative_intensity": 18, "raman_active": true, "kinetic_energy": "O 59%, V 41%"}, {"frequency_cm-1": 358, "symmetry": "A", "relative_intensity": 33, "raman_active": true, "kinetic_energy": "O 54%, V 46%"}, {"frequency_cm-1": 365, "symmetry": "A", "relative_intensity": 1, "raman_active": true, "kinetic_energy": "O 57%, V 43%"}, {"frequency_cm-1": 377, "symmetry": "A", "relative_intensity": 12, "raman_active": true, "kinetic_energy": "O 72%, V 28%"}, {"frequency_cm-1": 388, "symmetry": "A", "relative_intensity": 7, "raman_active": true, "kinetic_energy": "O 85%"}, {"frequency_cm-1": 396, "symmetry": "A", "relative_intensity": 29, "raman_active": true, "kinetic_energy": "O 87%"}, {"frequency_cm-1": 402, "symmetry": "A", "relative_intensity": 13, "raman_active": true, "kinetic_energy": "O 75%, V 25%"}, {"frequency_cm-1": 411, "symmetry": "A", "relative_intensity": 3, "raman_active": true, "kinetic_energy": "O 90%"}, {"frequency_cm-1": 416, "symmetry": "A", "relative_intensity": 23, "raman_active": true, "kinetic_energy": "O 77%, V 23%"}, {"frequency_cm-1": 424, "symmetry": "A", "relative_intensity": 6, "raman_active": true, "kinetic_energy": "O 96%"}, {"frequency_cm-1": 440, "symmetry": "A", "relative_intensity": 21, "raman_active": true, "kinetic_energy": "O 89%"}, {"frequency_cm-1": 444, "symmetry": "A", "relative_intensity": 31, "raman_active": true, "kinetic_energy": "O 92%"}, {"frequency_cm-1": 447, "symmetry": "A", "relative_intensity": 38, "raman_active": true, "kinetic_energy": "O 76%, V 24%"}, {"frequency_cm-1": 460, "symmetry": "A", "relative_intensity": 25, "raman_active": true, "kinetic_energy": "O 80%, V 20%", "motion": "stretches V–O"}, {"frequency_cm-1": 468, "symmetry": "A", "relative_intensity": 15, "raman_active": true, "kinetic_energy": "O 86%", "motion": "stretches V–O"}, {"frequency_cm-1": 471, "symmetry": "A", "relative_intensity": 19, "raman_active": true, "kinetic_energy": "O 85%"}, {"frequency_cm-1": 480, "symmetry": "A", "relative_intensity": 78, "raman_active": true, "kinetic_energy": "O 75%, V 25%", "motion": "stretches V–O"}, {"frequency_cm-1": 491, "symmetry": "A", "relative_intensity": 54, "raman_active": true, "kinetic_energy": "O 79%, V 21%", "motion": "stretches V–O"}, {"frequency_cm-1": 509, "symmetry": "A", "relative_intensity": 49, "raman_active": true, "kinetic_energy": "O 88%", "motion": "stretches V–O"}, {"frequency_cm-1": 526, "symmetry": "A", "relative_intensity": 3, "raman_active": true, "kinetic_energy": "O 75%, V 25%"}, {"frequency_cm-1": 527, "symmetry": "A", "relative_intensity": 56, "raman_active": true, "kinetic_energy": "O 85%, V 15%", "motion": "stretches V–O"}, {"frequency_cm-1": 545, "symmetry": "A", "relative_intensity": 70, "raman_active": true, "kinetic_energy": "O 77%, V 23%", "motion": "stretches V–O"}, {"frequency_cm-1": 567, "symmetry": "A", "relative_intensity": 38, "raman_active": true, "kinetic_energy": "O 85%", "motion": "stretches V–O"}, {"frequency_cm-1": 577, "symmetry": "A", "relative_intensity": 98, "raman_active": true, "kinetic_energy": "O 81%, V 19%", "motion": "stretches V–O"}, {"frequency_cm-1": 594, "symmetry": "A", "relative_intensity": 14, "raman_active": true, "kinetic_energy": "O 90%", "motion": "stretches V–O"}, {"frequency_cm-1": 603, "symmetry": "A", "relative_intensity": 46, "raman_active": true, "kinetic_energy": "O 84%, V 16%", "motion": "stretches V–O"}, {"frequency_cm-1": 611, "symmetry": "A", "relative_intensity": 33, "raman_active": true, "kinetic_energy": "O 81%, V 19%", "motion": "stretches V–O"}, {"frequency_cm-1": 625, "symmetry": "A", "relative_intensity": 9, "raman_active": true, "kinetic_energy": "O 86%", "motion": "stretches V–O"}, {"frequency_cm-1": 647, "symmetry": "A", "relative_intensity": 24, "raman_active": true, "kinetic_energy": "O 89%", "motion": "stretches V–O"}, {"frequency_cm-1": 667, "symmetry": "A", "relative_intensity": 6, "raman_active": true, "kinetic_energy": "O 93%", "motion": "stretches V–O"}, {"frequency_cm-1": 700, "symmetry": "A", "relative_intensity": 17, "raman_active": true, "kinetic_energy": "O 89%", "motion": "stretches V–O"}, {"frequency_cm-1": 711, "symmetry": "A", "relative_intensity": 2, "raman_active": true, "kinetic_energy": "O 85%", "motion": "stretches V–O"}, {"frequency_cm-1": 759, "symmetry": "A", "relative_intensity": 19, "raman_active": true, "kinetic_energy": "O 87%", "motion": "stretches V–O"}, {"frequency_cm-1": 805, "symmetry": "A", "relative_intensity": 12, "raman_active": true, "kinetic_energy": "O 85%, V 15%", "motion": "stretches V–O"}]}, "ground_state": {"method": "r²SCAN+U", "program": "dft", "energy_above_hull_meV_per_atom": 33, "magnetic_order": "ferromagnetic"}, "notes_on_the_results": {"notes": ["The second strongest line, at 577 cm⁻¹, is 98% as strong as the strongest, so a small error could make them change places.", "The Born charges, as means over directions and each element's atoms, are 5.30 for V and −2.65 for O. A line's dipole needn't follow from the mean Born charges, since their principal values run from 3.13 to 7.45 for V and from −5.44 to −0.29 for O.", "The remaining notes are on the crystal's structure and ground state.", "The crystal's relaxation began in space group P3 with 21 atoms in the primitive cell, and didn't keep that symmetry.", "The crystal lies 33 meV per atom above another structure of this formula, one from our own calculations in space group P2_1/c.", "Another structure of this formula, a measured one (COD 3000344) in space group P2_1/c, lies 24 meV per atom below the crystal."]}, "run_times": {"this_property": ["r²SCAN+U finite-difference Γ-point phonons with their ground state (21 atoms, 200 k-points, spin-polarised): 2.0 h on 16 vCPUs (Intel Xeon).", "r²SCAN+U single point with Berry-phase polarisation, 127 runs (21 atoms, 200 k-points, spin-polarised): 53 s to 2.3 min each on 16 vCPUs (Intel Xeon), summing to 2.9 h.", "HSE06 single point (21 atoms, 45 k-points, spin-polarised): 11 min on 16 vCPUs (Intel Xeon).", "HSE06 DFPT permittivity and Born charges with their ground state (21 atoms, 45 k-points, further k-points of its own for the field's response, spin-polarised): 18 min on 32 vCPUs (Intel Xeon).", "Together these used 91 vCPU-hours."]}}